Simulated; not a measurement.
{"formula": "Sr2AuIn2", "space_group": "C2/m", "property": "electric field gradients and quadrupole couplings", "method": {"name": "r²SCAN", "program": "dft", "known_error": "These runs use's own PAW data, which differ from the ground state's."}, "notes": ["The gradients are for atoms at rest. Vzz is the tensor's principal value of largest size. A coupling is the size of eQVzz/h, for the isotope's tabulated quadrupole moment Q (Stone, IAEA, INDC(NDS)-0833, 2021). A site's number counts its element's sites in the structure's order.", "Spin–orbit coupling is left out, which can move the gradients at and beside Au and In. In our tests it moved some heavy elements' by next to nothing, and Bi's in Bi₂Se₃ by over half."], "caution": "Some of these results are doubtful; see the notes after them.", "structure": {"cell": {"a": 11.538, "b": 4.882, "c": 12.043, "beta": 116.8}, "sites": [["Sr", "4i", 0.0071, 0, 0.3332], ["Sr", "4i", 0.1937, 0, 0.1174], ["Au", "4i", 0.2795, 0, 0.6598], ["In", "4i", 0.3439, 0, 0.4431], ["In", "4i", 0.4861, 0, 0.1149]], "relaxed_in": "r²SCAN", "starting_structure": "a calculated one from the Alexandria database"}, "values": {"sites": {"Sr1": {"Vzz_1e21_V_per_m2": 2.16, "asymmetry": 0.19, "isotope": "87Sr", "quadrupole_coupling_size_MHz": 15.9, "highest_NQR_line_MHz": 2.65}, "Sr2": {"Vzz_1e21_V_per_m2": -1.19, "asymmetry": 0.68, "isotope": "87Sr", "quadrupole_coupling_size_MHz": 8.76, "highest_NQR_line_MHz": 1.4}, "Au": {"Vzz_1e21_V_per_m2": 17.3, "asymmetry": 0.33, "Vzz_axis": "at 83° to its shortest bond (to In)", "isotope": "197Au", "quadrupole_coupling_size_MHz": 229, "highest_NQR_line_MHz": 116}, "In1": {"Vzz_1e21_V_per_m2": 8.22, "asymmetry": 0.98, "isotope": "115In", "quadrupole_coupling_size_MHz": 153, "highest_NQR_line_MHz": 23.5}, "In2": {"Vzz_1e21_V_per_m2": -4.9, "asymmetry": 0.25, "isotope": "115In", "quadrupole_coupling_size_MHz": 91.5, "highest_NQR_line_MHz": 15.2}}}, "ground_state": {"method": "r²SCAN", "program": "dft", "energy_above_hull_meV_per_atom": 68, "magnetic_order": "none"}, "notes_on_the_results": {"notes": ["By Löwdin's projections in the DFT code, Au's d orbitals hold 9.64 electrons, and dxy + dx²−y² − (dxz + dyz)/2 − dz² is −0.02, with z along the axis of Vzz. These counts move charge from anions to cations, so they compare only between sites with like neighbours, and to about 0.03 electron. A positive imbalance makes Vzz more positive, but uneven p orbitals, which aren't counted, often outweigh it.", "The gradient at Au is less sure than the known error says. Those of linear gold(I) were 11 to 38% too small, and those of square-planar gold(III) up to 1.9 mm/s off, most of all where the measured one is near zero.", "At Sr1, Sr2, In1 and In2, a coarser mesh of k-points may change the gradient by up to a quarter, or by 0.04 × 10²¹ V/m² where it is small.", "Where the asymmetry is near 1, Vzz's sign and axis say little."]}, "run_times": {"this_property": ["r²SCAN single point with electric field gradients (10 atoms, 1,512 k-points): 79 s on 16 vCPUs (Intel Xeon).", "r²SCAN single point with electric field gradients on a coarser k-mesh as a check (10 atoms, 756 k-points): 2.7 min on 4 vCPUs (Intel Xeon).", "r²SCAN single point (10 atoms, 300 k-points): 18 s on 16 vCPUs (AMD EPYC).", "Together these used 37 vCPU-minutes."]}}